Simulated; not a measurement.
{"formula": "C2H4N4O2S2", "space_group": "P2_1/c", "property": "relaxed structure and formation energy", "method": {"name": "r²SCAN+rVV10", "program": "dft", "known_error": "On molecular and organic crystals with hydrogen in our tests, none with a Hubbard U, it put 14 formation energies 0.1 eV per atom below their measured enthalpies, and made volumes 5% too small, on average. Its competing phases and elements may have used any of our builds. Put on one zero, their energies agreed within 0.13 meV per atom in nine of ten, but about one magnetic run in fifty ended in another state."}, "notes": ["The hull is built from a list of measured and predicted phases of these elements, in the same method. Most of those were relaxed by a learned potential and then loosely by DFT, which in a few left the potential's cell as it was.", "The formation energy leaves out zero-point energy, which matters with so much hydrogen, and in our tests those of compounds rich in N–H bonds lay 0.06 to 0.19 eV per atom below their measured enthalpies.", "The cohesive energy is relative to free atoms, and not to free molecules.", "An organic compound can lie far above the hull and still keep, since its bonds change only over high barriers.", "The groups are judged by their atoms' distances, and leave out bonds to metals.", "A label such as C1 counts that element's sites, in the structure's order.", "The formation energy is relative to graphite, H₂ molecules, O₂ molecules, N₂ molecules and orthorhombic S₈.", "Our list of phases has no other structure of this formula, so none was compared.", "In a crystal of molecules, the gap in r²SCAN+rVV10 was typically 35 to 45% narrower than by G₀W₀ in our tests."], "structure": {"cell": {"a": 7.212, "b": 10.693, "c": 10.507, "beta": 129.4}, "sites": [["C", "4e", 0.0166, 0.2063, 0.1475], ["C", "4e", 0.259, 0.1385, 0.6555], ["H", "4e", 0.0583, 0.6222, 0.2179], ["H", "4e", 0.2239, 0.5686, 0.4221], ["H", "4e", 0.2041, 0.6287, 0.6759], ["H", "4e", 0.3438, 0.5893, 0.8841], ["O", "4e", 0.3271, 0.5643, 0.0581], ["O", "4e", 0.4574, 0.0286, 0.1424], ["N", "4e", 0.0174, 0.7162, 0.492], ["N", "4e", 0.1095, 0.6309, 0.3324], ["N", "4e", 0.1192, 0.1941, 0.5142], ["N", "4e", 0.3196, 0.5721, 0.7791], ["S", "4e", 0.2361, 0.192, 0.8008], ["S", "4e", 0.458, 0.017, 0.6996]], "relaxed_in": "r²SCAN+rVV10", "before_relaxation": {"source": "a measured one from the Crystallography Open Database", "space_group": "P2_1/c", "cell": {"a": 7.516, "b": 10.536, "c": 10.661, "beta": 128.86}, "sites": [["C", "4e", 0.0208, 0.2008, 0.1459], ["C", "4e", 0.2518, 0.1443, 0.6504], ["H", "4e", 0.069, 0.623, 0.244], ["H", "4e", 0.2, 0.578, 0.407], ["H", "4e", 0.253, 0.627, 0.702], ["H", "4e", 0.373, 0.593, 0.875], ["O", "4e", 0.3253, 0.5567, 0.0541], ["O", "4e", 0.4719, 0.0236, 0.1539], ["N", "4e", 0.0199, 0.7119, 0.4931], ["N", "4e", 0.095, 0.6225, 0.3304], ["N", "4e", 0.1147, 0.1968, 0.5115], ["N", "4e", 0.3493, 0.5858, 0.7899], ["S", "4e", 0.234, 0.1988, 0.7951], ["S", "4e", 0.446, 0.0238, 0.6923]]}}, "values": {"formation_energy_eV_per_atom": -0.252, "energy_above_hull_meV_per_atom": 251, "cohesive_energy_eV_per_atom": 4.24, "band_gap_eV": 3.36, "gap_is_direct": false, "least_direct_gap_eV": 3.38, "density_g_per_cm3": 1.91, "volume_Å3_per_atom": 11.18, "magnetic_order": "none", "covalent_groups_of_non_metals_per_formula_unit": {"C2H4N4O2S2": 1}, "dimensions_of_bonding": 0, "is_polar": false, "nearest_neighbours_Å": {"H–N": 1.01, "C–N": 1.29, "O–S": 1.44, "C–S": 1.73}, "neighbours": {"C1": "2 N at 1.33 Å (124° apart) and 1 S at 1.75 Å", "C2": "1 N at 1.29 Å and 2 S at 1.73 and 1.77 Å", "H1": "1 N at 1.01 Å, facing 1 N at 2.05 Å (N–H···N 149°)", "H2": "1 N at 1.01 Å, facing 1 O at 2.08 Å (N–H···O 166°)", "H3": "1 N at 1.04 Å, facing 1 N at 1.77 Å (N–H···N 174°)", "H4": "1 N at 1.02 Å, facing 1 O at 1.93 Å (N–H···O 159°)", "O1 and O2": "1 S at 1.44 Å", "N1 and N3": "1 C at 1.29 to 1.33 Å and 1 N at 1.35 Å (C–N–N 113°)", "N2": "2 H at 1.01 Å (121° apart) and 1 C at 1.33 Å", "N4": "2 H at 1.02 and 1.04 Å (120° apart) and 1 S at 1.58 Å", "S1": "2 C at 1.73 and 1.75 Å (86° apart)", "S2": "2 O at 1.44 Å, 1 N at 1.58 Å and 1 C at 1.77 Å"}, "lowest_mixture_of_other_formulas": [{"formula": "(NH4)2SO4", "space_group": "Pna2_1", "share_of_atoms": 0.536, "formation_energy_eV_per_atom": -0.92, "structure_is_from": "the Materials Project"}, {"formula": "N2", "space_group": "P4_2/mnm", "share_of_atoms": 0.214, "formation_energy_eV_per_atom": -0.047, "structure_is_from": "the Materials Project"}, {"formula": "C", "share_of_atoms": 0.143}, {"formula": "S", "share_of_atoms": 0.107}], "energy_above_that_mixture_meV_per_atom": 251}, "measured": ["Measured at 293 K: a = 7.516 Å, b = 10.536 Å, c = 10.661 Å and β = 128.86° (Pedregosa et al., Acta Crystallographica C, 1993; COD 2001924). The relaxed volume is 4.8% smaller. In the measured cell, the relaxed fractional coordinates put every atom but H within 0.23 Å of its measured place, and every H within 0.30 Å. A measured place of H is often rough, above all where it was found with X-rays, which hardly see H and put it too near the atom that it is bonded to.", "Measured: volume 11.74 Å³/atom (293 K, diffraction)."], "notes_on_the_results": {"notes": ["DFT reaches this structure both by itself and after a learned potential has taken the relaxation's first steps. No distortion of lower symmetry was looked for, except any that an order of spins or orbitals brings, so the crystal may be unstable against one.", "The strongest bonds, judged by their lengths, form separate C₂H₄O₂N₄S₂ groups, and the shortest contact between those is H–N at 1.77 Å. Between atoms other than H it is N–N at 2.81 Å.", "The relaxed crystal is itself among the listed phases, and the Materials Project or the COD lists a sample in its space group.", "No moments survive from a start with parallel spins.", "The band gap is indirect, from a point near k = (0.3, 0, 0) to Γ. The least direct gap lies at Γ. Here k is in the reciprocal axes of the conventional cell."]}, "run_times": {"relaxation_and_ground_state": ["The learned potential PET-MAD, first guess at the structure, which DFT may not use (56 atoms): 30 s on 4 vCPUs (Intel Xeon).", "r²SCAN+rVV10 single point, 2 runs (56 atoms, 16 k-points, spin-polarised): 11 to 14 s each on 16 vCPUs (AMD EPYC).", "r²SCAN+rVV10 relaxation, 5 runs (56 atoms): from 8 s (16 k-points, 2 steps) to 42 s (12 k-points, 14 steps) on 16 vCPUs (AMD EPYC), summing to 2.1 min.", "r²SCAN+rVV10 single point with band energies, 2 runs (56 atoms, 16 k-points): 12 s (bands at 15 k-points) and 19 s (bands at 68 k-points) on 16 vCPUs (AMD EPYC).", "Together these used 50 vCPU-minutes."]}}